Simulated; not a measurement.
{"formula": "Au4Br3Cl", "space_group": "Cmm2", "property": "effective masses", "method": {"name": "r²SCAN+rVV10 without spin–orbit coupling or phonons, as the bare bands' conductivity masses, averaged over each edge's carriers at 300 K", "program": "The DFT code and BoltzTraP2 26.3.1", "known_error": "In our tests against HSE06 with spin–orbit coupling, r²SCAN's mean masses were 8% off for the electrons of 12 semiconductors and 13% off for the holes of nine, which were mostly too light."}, "notes": ["The layers lie in the ab plane.", "A carrier's mass is the harmonic mean over directions.", "The distance to the next band is the least at one k-point, among the states within 0.1 eV of the edge.", "Spin–orbit coupling on its heavy atoms can change the masses markedly.", "Coordinates of k are in the reciprocal axes of the conventional cell.", "The remaining notes are on the crystal's structure and ground state.", "In our tests on compounds of Rh, Ir, Pd, Pt or Au with oxygen or a halogen, the gap in r²SCAN+rVV10 was typically 30 to 50% narrower than HSE06's, which may itself be too wide."], "caution": "Some of these results are doubtful; see the notes after them.", "values": {"electron_mass_mₑ": 0.79, "electron_masses_by_direction_mₑ": {"along b": 0.74, "along a": 0.75, "along c": 0.89}, "electron_mass_within_layers_mₑ": 0.74, "electron_density_of_states_mass_mₑ": 0.81, "effective_density_of_conduction_states_at_300_K_per_cm3": 1.8e+19, "conduction_bottom_at": "Γ", "distance_to_the_next_conduction_band_eV": 0.76, "hole_mass_mₑ": 0.77, "hole_masses_by_direction_mₑ": {"along b": 0.45, "along a": 0.63, "along c": 14}, "hole_mass_within_layers_mₑ": 0.52, "hole_density_of_states_mass_mₑ": 1.4, "effective_density_of_valence_states_at_300_K_per_cm3": 4e+19, "valence_top_at": "Γ", "distance_to_the_next_valence_band_eV": 0.06}, "structure": {"cell": {"a": 5.888, "b": 5.912, "c": 12.176}, "sites": [["Au", "4d", 0.2505, 0, 0], ["Au", "4e", 0, 0.2503, 0.4865], ["Br", "2a", 0, 0, 0.163], ["Br", "2a", 0, 0, 0.6481], ["Br", "2b", 0, 0.5, 0.8361], ["Cl", "2b", 0, 0.5, 0.3357]], "relaxed_in": "r²SCAN+rVV10", "starting_structure": "a calculated one from the Open Quantum Materials Database"}, "ground_state": {"method": "r²SCAN+rVV10", "program": "dft", "energy_above_hull_meV_per_atom": 12, "magnetic_order": "none"}, "notes_on_the_results": {"notes": ["With spin–orbit coupling the valence top is at the zone-boundary point k = (0, 1, 0.5), so the holes' masses may differ from these."]}, "run_times": {"this_property": ["r²SCAN+rVV10 single point with band energies (8 atoms, 50 k-points, bands at 62 k-points): 31 s on 4 vCPUs (Intel Xeon).", "r²SCAN+rVV10 single point with band energies, 5 runs (8 atoms, 50 k-points): from 12 s (bands at 238 k-points) to 34 s (bands at 320 k-points) on 16 vCPUs (Intel Xeon), summing to 2.0 min.", "BoltzTraP2, band interpolation and Boltzmann transport (8 atoms, 4 bands, 779 irreducible k-points): 21 s on 4 vCPUs (AMD EPYC).", "Together these used 35 vCPU-minutes."]}}